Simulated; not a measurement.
{"formula": "AgGeTeS", "space_group": "Cm", "property": "electric field gradients and quadrupole couplings", "method": {"name": "r²SCAN+rVV10", "program": "dft", "known_error": "In our tests on 74 crystals, 83 quadrupole couplings of various elements lay typically 10% from the measured ones, and within 25% four times in five, though small ones can be far off."}, "notes": ["The gradients are for atoms at rest. Vzz is the tensor's principal value of largest size. A coupling is the size of eQVzz/h, for the isotope's tabulated quadrupole moment Q (Stone, IAEA, INDC(NDS)-0833, 2021).", "Spin–orbit coupling is left out, which can move the gradients at and beside Te. In our tests it moved some heavy elements' by next to nothing, and Bi's in Bi₂Se₃ by over half."], "caution": "Some of these results are doubtful; see the notes after them.", "values": {"sites": {"Ag": {"Vzz_1e21_V_per_m2": 8.67, "asymmetry": 0.43}, "Ge": {"Vzz_1e21_V_per_m2": -10.7, "asymmetry": 0.01, "isotope": "73Ge", "quadrupole_coupling_size_MHz": 50.9, "highest_NQR_line_MHz": 8.48}, "Te": {"Vzz_1e21_V_per_m2": 38.7, "asymmetry": 0.88}, "S": {"Vzz_1e21_V_per_m2": 9.75, "asymmetry": 0.31, "Vzz_axis": "along c (towards a neighbouring Ge)", "isotope": "33S", "quadrupole_coupling_size_MHz": 16.4, "highest_NQR_line_MHz": 8.32}}}, "structure": {"cell": {"a": 6.27, "b": 5.051, "c": 6.339, "beta": 96.82}, "sites": [["Ag", "2a", 0, 0, 0], ["Ge", "2a", 0.4397, 0, 0.4123], ["Te", "2a", 0.8678, 0, 0.5536], ["S", "2a", 0.4164, 0, 0.0618]], "relaxed_in": "r²SCAN+rVV10", "starting_structure": "a calculated one from the Alexandria database"}, "ground_state": {"method": "r²SCAN+rVV10", "program": "dft", "energy_above_hull_meV_per_atom": 106, "magnetic_order": "none"}, "notes_on_the_results": {"notes": ["By Löwdin's projections, S's p orbital along the axis of Vzz holds 1.34 electrons, and the two across it 1.70 each on average. These counts move charge from anions to cations, so they compare only between sites with like neighbours, and to about 0.03 electron. In our tests such counts followed large changes of a gradient, but not always those of about 10%.", "At Ag, Ge and Te, a coarser mesh of k-points may change the gradient by up to a quarter, or by 0.04 × 10²¹ V/m² where it is small.", "Where the asymmetry is near 1, Vzz's sign and axis say little."]}, "run_times": {"this_property": ["r²SCAN+rVV10 single point with electric field gradients, 2 runs (4 atoms): 28 s (4,000 k-points) and 63 s (10,976 k-points) on 16 vCPUs (AMD EPYC).", "r²SCAN+rVV10 single point (4 atoms, 2,312 k-points): 22 s on 16 vCPUs (AMD EPYC).", "Together these used 30 vCPU-minutes."]}}